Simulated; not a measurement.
{"formula": "Ba3Ca", "space_group": "Immm", "property": "electric field gradients and quadrupole couplings", "method": {"name": "r²SCAN", "program": "dft", "known_error": "In our tests on 74 crystals, none a known magnet or with a U, 83 quadrupole couplings lay typically 10% from the measured ones, but small ones can be far off, and in four salts with nearly degenerate d orbitals Fe's Mössbauer splittings were mostly 1.6 to 3 times too large."}, "notes": ["The gradients are for atoms at rest. Vzz is the tensor's principal value of largest size. A coupling is the size of eQVzz/h, for the isotope's tabulated quadrupole moment Q (Stone, IAEA, INDC(NDS)-0833, 2021). A site's number counts its element's sites in the structure's order.", "The gradients are those of the magnetic state, whose order, uneven filling of the orbitals or slight distortion can give a site a gradient or an asymmetry that the structure's symmetry forbids. Where it makes a site's atoms differ, the largest is given. An NQR line leaves out the hyperfine field of that order, which would split it."], "caution": "Some of these results are doubtful; see the notes after them.", "structure": {"cell": {"a": 4.91, "b": 6.953, "c": 14.089}, "sites": [["Ba", "2a", 0, 0, 0], ["Ba", "4j", 0.5, 0, 0.2638], ["Ca", "2c", 0.5, 0.5, 0]], "relaxed_in": "r²SCAN", "starting_structure": "a calculated one from the Alexandria database"}, "values": {"sites": {"Ba1": {"Vzz_1e21_V_per_m2": -1.96, "asymmetry": 0.53, "isotope": "137Ba", "quadrupole_coupling_size_MHz": 11.2, "highest_NQR_line_MHz": 5.84}, "Ba2": {"Vzz_1e21_V_per_m2": 4.54, "asymmetry": 0.17, "Vzz_axis": "along b", "isotope": "137Ba", "quadrupole_coupling_size_MHz": 25.9, "highest_NQR_line_MHz": 13.0}, "Ca": {"Vzz_1e21_V_per_m2": 0.46, "asymmetry": 0.9, "isotope": "43Ca", "quadrupole_coupling_size_MHz": 0.452, "highest_NQR_line_MHz": 0.088}}}, "ground_state": {"method": "r²SCAN", "program": "dft", "energy_above_hull_meV_per_atom": 1, "magnetic_order": "antiferromagnetic", "kind_of_order_is_decided_in_this_method": false}, "notes_on_the_results": {"notes": ["At Ca, a coarser mesh of k-points may change the gradient by up to a quarter, or by 0.04 × 10²¹ V/m² where it is small.", "Where the asymmetry is near 1, Vzz's sign and axis say little.", "The remaining notes are on the crystal's structure and ground state.", "The magnetic order is undecided, since the lowest states are too close to rank with confidence. Only some starts reach its moments, and DFT often gives such a metal moments that the real one lacks, so this one's may not be real.", "In its magnetic order, a distortion strains the crystal by up to 0.8%, which is averaged out in the structure that is given."]}, "run_times": {"this_property": ["r²SCAN single point with electric field gradients, 2 runs (8 atoms, spin-polarised): 14 min (432 k-points) and 22 min (972 k-points) on 16 vCPUs (AMD EPYC)."]}}